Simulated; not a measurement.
{"formula": "K2TiO2Se", "space_group": "C2/c", "property": "spin–orbit splittings at the band edges", "method": {"name": "r²SCAN with spin–orbit coupling", "program": "dft", "known_error": "In our tests on 11 semiconductors with no atom heavier than tellurium, r²SCAN's split-off energies were typically 5% under the measured ones (in Carrier and Wei, arXiv:cond-mat/0403409), while its gaps are usually too narrow, and its spin splittings have had only one test against measurement (Sakano et al., arXiv:1205.3005)."}, "notes": ["The bands, and so the gap, were made self-consistent with spin–orbit coupling, with no atom moved.", "The crystal has an inversion, which with time reversal keeps every level twofold, so no band's spins are split.", "Coordinates of k are in the reciprocal axes of the conventional cell.", "The remaining notes are on the crystal's structure and ground state.", "The gap in r²SCAN is typically 20 to 30% too narrow, by our tests."], "structure": {"cell": {"a": 10.254, "b": 8.786, "c": 5.478, "beta": 90.45}, "sites": [["K", "8f", 0.1793, 0.1556, 0.2609], ["Ti", "4e", 0, 0.5537, 0.25], ["O", "8f", 0.1181, 0.4657, 0.4652], ["Se", "4e", 0, 0.8328, 0.25]], "relaxed_in": "r²SCAN", "starting_structure": "a calculated one from the Open Quantum Materials Database"}, "values": {"r²SCAN_gap_without_the_coupling_eV": 2.47, "r²SCAN_gap_with_the_coupling_eV": 2.45, "valence_top_at": "Γ", "conduction_bottom_at": "near k = (0.58, 0, −0.27)", "valence_spin_splitting_meV": 0, "valence_spin_splitting_coefficient_α_eV_Å": 0, "conduction_spin_splitting_meV": 0, "conduction_spin_splitting_coefficient_α_eV_Å": 0}, "ground_state": {"method": "r²SCAN", "program": "dft", "energy_above_hull_meV_per_atom": 20, "magnetic_order": "none"}, "notes_on_the_results": {"notes": ["Without the coupling, neither edge is a threefold level that lies clear of the other bands, so no split-off energy is given."]}, "run_times": {"this_property": ["r²SCAN+SOC single point with band energies (12 atoms, 48 k-points, with a search for the band edges over many further k-points): 9 s on 16 vCPUs (Intel Xeon)."]}}